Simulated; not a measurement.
{"formula": "Sr2Al2GeO7", "space_group": "P2_1", "property": "Seebeck coefficient against doping and temperature", "of": {"carriers": "electrons"}, "method": {"name": "Boltzmann equation at a constant relaxation time, on r²SCAN's bands with spin–orbit coupling", "program": "The DFT code and BoltzTraP2 26.3.1", "known_error": "In our only tests with gaps over 1 eV in r²SCAN, on three oxides and TiCoSb, whose gaps reach 2.2 eV, it fell short of all 14 measured coefficients, typically by a third."}, "notes": ["BoltzTraP2 interpolated the bands from 122 k-points that symmetry leaves distinct, and misses further points near the edges by about 2 meV.", "Each mass is that of one parabolic band with as many electrons and the same conductivity or Seebeck coefficient.", "The values without an axis are for grains of all orientations side by side. In so low a symmetry the axes are the conductivity's principal ones, which are found anew at each doping and temperature.", "While one sign of carrier conducts, the coefficient depends on how the relaxation time changes with energy, and not on its length. The second set of values has scattering in proportion to the density of states, which in doped crystals missed measurements by more, nearly always falling short, and sometimes had the wrong sign.", "The highest power factor is sought among the dopings of 10¹⁷ to 10²¹ per cm³ that give the coefficient the carriers' own sign, and leave the Fermi level within 0.5 eV of the gap.", "Doping only moves the Fermi level in the static crystal's bands, which is crude at 10²¹ per cm³. Phonon drag and polarons are left out, and whether the crystal can be so doped or so heated isn't calculated.", "The remaining notes are on the crystal's structure and ground state.", "The gap in r²SCAN is typically 20 to 30% too narrow, by our tests."], "caution": "Some of these results are doubtful; see the notes after them.", "values": {"net_doping_per_cm3": [1e+18, 1e+19, 1e+20, 1e+21], "seebeck_coefficient_microvolt_per_K": {"300 K": [-390, -200, -62, null], "600 K": [-480, -285, -115, null], "900 K": [-534, -338, -156, null]}, "seebeck_coefficient_with_scattering_by_density_of_states_microvolt_per_K": {"300 K": [-340, -158, -38, null], "600 K": [-430, -237, -78, null], "900 K": [-483, -287, -112, null]}, "seebeck_coefficient_by_axis_microvolt_per_K": {"best conducting": {"300 K": [-390, -200, -62, null], "600 K": [-481, -286, -116, null], "900 K": [-536, -340, -160, null]}, "second": {"300 K": [-390, -200, -62, null], "600 K": [-480, -285, -114, null], "900 K": [-533, -336, -154, null]}, "third": {"300 K": [-390, -200, -63, null], "600 K": [-480, -285, -115, null], "900 K": [-534, -338, -156, null]}}, "conductivity_over_relaxation_time_1e18_per_ohm_m_s": {"300 K": [0.062, 0.61, 5.8, null], "600 K": [0.06, 0.59, 5.7, null], "900 K": [0.058, 0.57, 5.5, null]}, "conductivity_over_relaxation_time_by_axis_1e18_per_ohm_m_s": {"best conducting": {"300 K": [0.063, 0.63, 5.9, null], "600 K": [0.061, 0.61, 5.8, null], "900 K": [0.059, 0.59, 5.7, null]}, "second": {"300 K": [0.062, 0.62, 5.8, null], "600 K": [0.06, 0.6, 5.7, null], "900 K": [0.058, 0.58, 5.5, null]}, "third": {"300 K": [0.06, 0.59, 5.6, null], "600 K": [0.058, 0.57, 5.5, null], "900 K": [0.056, 0.55, 5.3, null]}}, "fermi_level_above_the_conduction_band_bottom_eV": {"300 K": [-0.05, 0.02, 0.17, null], "600 K": [-0.16, -0.03, 0.15, null], "900 K": [-0.29, -0.1, 0.13, null]}, "conductivity_mass_in_electron_masses": {"300 K": [0.46, 0.46, 0.49, null], "600 K": [0.47, 0.47, 0.5, null], "900 K": [0.49, 0.49, 0.51, null]}, "seebeck_mass_in_electron_masses": {"300 K": [0.45, 0.45, 0.46, null], "600 K": [0.45, 0.45, 0.46, null], "900 K": [0.46, 0.46, 0.47, null]}, "highest_power_factor_over_relaxation_time_1e10_W_per_m_K2_s": {"300 K": 2.8, "600 K": 7.6, "900 K": 14}, "doping_at_that_power_factor_per_cm3": {"300 K": 3e+19, "600 K": 8e+19, "900 K": 1e+20}, "seebeck_coefficient_at_that_power_factor_microvolt_per_K": {"300 K": -129, "600 K": -132, "900 K": -136}, "gap_of_these_bands_eV": 4.31}, "structure": {"cell": {"a": 5.337, "b": 7.921, "c": 7.93, "beta": 90.72}, "sites": [["Sr", "2a", 0.0058, 0, 0.3988], ["Sr", "2a", 0.0176, 0.3219, 0.0749], ["Al", "2a", 0.4681, 0.5225, 0.8949], ["Al", "2a", 0.4991, 0.6673, 0.25], ["Ge", "2a", 0.4644, 0.8097, 0.6082], ["O", "2a", 0.2101, 0.0236, 0.111], ["O", "2a", 0.2135, 0.3069, 0.3924], ["O", "2a", 0.3114, 0.7452, 0.4184], ["O", "2a", 0.3182, 0.335, 0.8236], ["O", "2a", 0.3187, 0.0051, 0.6519], ["O", "2a", 0.3237, 0.5744, 0.0874], ["O", "2a", 0.3295, 0.6747, 0.7572]], "relaxed_in": "r²SCAN", "starting_structure": "a guess, made by putting other elements into another crystal's structure, and relaxing or resizing it with learned potentials"}, "ground_state": {"method": "r²SCAN", "program": "dft", "energy_above_hull_meV_per_atom": 0, "magnetic_order": "none"}, "notes_on_the_results": {"notes": ["The bands have a gap of 4.31 eV, against a gap of 4.32 eV without spin–orbit coupling.", "Within 0.3 eV of their bottom, the conduction bands have minima at Γ (one valley).", "A null Seebeck coefficient at one doping is where the Fermi level would lie over 0.5 eV beyond the gap, which wasn't calculated."]}, "run_times": {"this_property": ["r²SCAN+SOC single point with band energies, 3 runs (24 atoms, 24 k-points): from 73 s (bands at 36 k-points) to 1.9 min (bands at 82 k-points) on 16 vCPUs (Intel Xeon), summing to 4.8 min.", "BoltzTraP2, band interpolation and Boltzmann transport (24 atoms, 30 bands, 122 irreducible k-points): 6 s on 4 vCPUs (AMD EPYC).", "BoltzTraP2, band interpolation and search for valleys (24 atoms, 30 bands, 122 irreducible k-points): 2 s on 4 vCPUs (AMD EPYC).", "Together these used 77 vCPU-minutes."]}}